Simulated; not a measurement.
{"formula": "LaMnN3", "space_group": "P-1", "property": "relaxed structure and formation energy", "method": {"name": "r²SCAN", "program": "dft", "known_error": "On compounds other than oxides and halides in our tests, it missed measured formation enthalpies by 0.06 eV per atom and volumes by 1.6% on average. Its competing phases and elements may have used any of our builds. Put on one zero, their energies agreed within 0.13 meV per atom in nine of ten, but about one magnetic run in fifty ended in another state."}, "notes": ["A learned potential took the relaxation's first steps, and DFT finished it. No distortion of lower symmetry was looked for, except any that an order of spins or orbitals brings, so the crystal may be unstable against one.", "The hull is built from a list of measured and predicted phases of these elements, in the same method. Most of those were relaxed by a learned potential and then loosely by DFT, which in a few left the potential's cell as it was.", "In our tests the cohesive energies of 22 transition metals missed by 0.4 eV per atom on average, and a compound carries its elements' errors in proportion.", "A label such as N1 counts that element's sites, in the structure's order.", "r²SCAN can choose the wrong magnetic order, or give one to a crystal that really has none."], "caution": "Some of these results are doubtful; see the notes after them.", "values": {"formation_energy_eV_per_atom": -0.872, "energy_above_hull_meV_per_atom": 59, "cohesive_energy_eV_per_atom": 5.18, "band_gap_eV": 0.82, "gap_is_direct": false, "least_direct_gap_eV": 0.85, "density_g_per_cm3": 5.77, "volume_Å3_per_atom": 13.58, "magnetic_order": "antiferromagnetic", "kind_of_order_is_decided_in_this_method": true, "net_moment_μB_per_formula_unit": 0.0, "dimensions_of_bonding": 3, "is_polar": false, "nearest_neighbours_Å": {"N–N": 1.26, "Mn–N": 1.79, "La–N": 2.48}, "neighbours": {"La": "10 N at 2.48 to 3.21 Å, 5 Mn at 3.13 to 3.52 Å and 1 La at 3.71 Å [2 more N at 3.71 to 3.80 Å]", "Mn": "4 N at 1.79 to 1.98 Å, 1 Mn at 2.45 Å and 5 La at 3.13 to 3.52 Å", "N1": "2 Mn at 1.92 and 1.96 Å (78° apart) and 3 La (1 at 2.48, 1 at 2.54 and 1 at 2.58 Å)", "N2": "1 N at 1.26 Å, 1 Mn at 1.98 Å (N–N–Mn 119°) and 3 La (1 at 2.70, 1 at 2.84 and 1 at 3.00 Å)", "N3": "1 N at 1.26 Å, 1 Mn at 1.79 Å (N–N–Mn 162°) and 2 La at 2.75 and 2.83 Å"}, "lowest_mixture_of_other_formulas": [{"formula": "La2MnN4", "space_group": "Pnma", "share_of_atoms": 0.7, "formation_energy_eV_per_atom": -1.161, "structure_is_from": "Alexandria"}, {"formula": "MnN", "space_group": "Fm-3m", "share_of_atoms": 0.2, "formation_energy_eV_per_atom": -0.587, "structure_is_from": "the Materials Project"}, {"formula": "N2", "space_group": "Pa-3", "share_of_atoms": 0.1, "formation_energy_eV_per_atom": -0.016, "structure_is_from": "the Materials Project"}], "energy_above_that_mixture_meV_per_atom": 59}, "structure": {"cell": {"a": 4.108, "b": 5.544, "c": 6.421, "alpha": 72.47, "beta": 81, "gamma": 78.07}, "sites": [["La", "2i", 0.2635, 0.3275, 0.2523], ["Mn", "2i", 0.1232, 0.1096, 0.8181], ["N", "2i", 0.1499, 0.7474, 0.9539], ["N", "2i", 0.2044, 0.7685, 0.4028], ["N", "2i", 0.5043, 0.794, 0.3434]], "relaxed_in": "r²SCAN", "before_relaxation": {"source": "a calculated one from the Alexandria database", "space_group": "P-1", "cell": {"a": 4.026, "b": 5.399, "c": 7, "alpha": 68.66, "beta": 78.33, "gamma": 77.81}, "sites": [["La", "2i", 0.2368, 0.3591, 0.2589], ["Mn", "2i", 0.277, 0.0634, 0.9159], ["N", "2i", 0.1075, 0.7587, 0.952], ["N", "2i", 0.2798, 0.7549, 0.4791], ["N", "2i", 0.4719, 0.8111, 0.3129]]}}, "notes_on_the_results": {"notes": ["The crystal's relaxation moved far from the starting structure.", "Through its 10 N, La shares faces with 2 La, edges with 8 La and 4 Mn, and corners with 5 Mn. Through its 4 N, Mn shares edges with 4 La and 1 Mn, and corners with 5 La.", "The formation energy is relative to double hcp La, antiferromagnetic δ-Mn (lower in r²SCAN than its usual form) and N₂ molecules.", "Another structure of this formula, one from the Materials Project in space group C2/m, lies 25 meV per atom above the crystal.", "The band gap is indirect, from a point near k = (0.11, 0.53, 0.33) to a point near k = (0.09, −0.29, 0.3). At their nearest, the two edges' k-points lie 0.23 Å⁻¹ apart. The least direct gap lies at a point near k = (0.08, −0.35, 0.29). Here k is in the reciprocal axes of the conventional cell.", "Without a U, the gap in r²SCAN of a compound with moments on an open d shell can be several times too narrow."]}, "run_times": {"relaxation_and_ground_state": ["The learned potential PET-OMat, first guess at the structure, which DFT may not use (10 atoms): 9 s on 4 vCPUs (Intel Xeon).", "r²SCAN single point, 9 runs (10 atoms): from 6 s to 18 s (both of those: 72 k-points, spin-polarised) on 4 vCPUs, summing to 1.9 min.", "r²SCAN single point, 50 runs: from 9 s (10 atoms, 140 k-points, spin-polarised, light settings) to 34 s (20 atoms, 175 k-points, spin-polarised, light settings) on 16 vCPUs (AMD EPYC), summing to 14 min.", "r²SCAN relaxation, 20 runs: from 12 s (10 atoms, 140 k-points, spin-polarised, 2 steps) to 2.1 min (20 atoms, 84 k-points, spin-polarised, 18 steps) on 16 vCPUs, summing to 13 min.", "r²SCAN single point with band energies, 3 runs (10 atoms, 315 k-points, spin-polarised): from 18 s (bands at 46 k-points) to 26 s (bands at 476 k-points) on 16 vCPUs (AMD EPYC), summing to 65 s.", "Together these used 7.8 vCPU-hours."]}}